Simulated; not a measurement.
{"formula": "Zn16Al13", "space_group": "I-43m", "property": "optical response and colour of a metal", "method": {"name": "r²SCAN", "program": "dft", "known_error": "In our tests on 21 metals, its reflectance near 633 nm missed the measured one by 4 percentage points in the median, but by 19 to 28 in copper, TiN and AuAl₂, and in an earlier test by 38 in VN."}, "notes": ["The spectrum is that of independent particles, without local fields or spin–orbit coupling. The free electrons' damping isn't calculated, but taken as 0.1 eV. The transitions between bands are smeared by 0.1 eV, and their lifetimes, which would smooth peaks and dips, are left out.", "A reflectance is a flat surface's at normal incidence, and the colour is that of its mirror reflection in daylight. They and ε are means over polarisations. The film is free-standing and has that mean ε, and the sunlight is AM1.5G. The sphere is far smaller than the wavelength, and a value for a range is a mean over photon energy.", "The lowest plasmon is taken as the first energy at which ε₁ rises through zero with an ε₂ under 2, or under 5 if that zero is sharp. The strongest peak of energy loss can lie far higher. Over 8 eV ε₁ often grazes zero, so the plasmon can be many eV wide, and another zero could have counted. Its energy hasn't been tested against measurement."], "structure": {"cell": {"a": 9.716}, "sites": [["Zn", "8c", 0.1622, 0.1622, 0.1622], ["Zn", "24g", 0.1368, 0.1368, 0.4436], ["Al", "2a", 0, 0, 0], ["Al", "24g", 0.0976, 0.0976, 0.709]], "relaxed_in": "r²SCAN", "starting_structure": "a guess, made by putting other elements into another crystal's structure, and relaxing or resizing it with learned potentials"}, "values": {"unscreened_plasma_energy_of_free_electrons_eV": 5.74, "lowest_plasmon_eV": 14.15, "interband_onset_eV": null, "reflectance_percent": {"450 nm": 89, "550 nm": 89, "633 nm": 88, "650 nm": 88}, "permittivity_at_633_nm": {"ε1": -52, "ε2": 29}, "interband_ε2": {"0.5 eV": 308, "0.75 eV": 190, "1 eV": 111, "1.25 eV": 75, "1.5 eV": 56, "2 eV": 27, "3 eV": 6.8, "5 eV": 1.2}, "plasmonic_quality_−ε1/ε2_at_633_nm": 1.8, "colour_CIELAB": {"L*": 95, "a*": 0, "b*": 0, "C*": 1}, "sunlight_absorbed_by_an_opaque_piece_percent": 12, "daylight_through_a_10_nm_film_percent": 8, "absorption_of_a_small_sphere_in_water_um2_per_um3": {"400 to 700 nm": 3.1, "700 to 1350 nm": 1.0}, "mean_interband_ε2_from_800_to_2500_nm": 133}, "ground_state": {"method": "r²SCAN", "program": "dft", "energy_above_hull_meV_per_atom": 103, "magnetic_order": "none"}, "notes_on_the_results": {"notes": ["With the transitions between bands, the lowest plasmon lies at 14.15 eV, where the mean ε₁ rises through zero and ε₂, with the free electrons' part, is 0.39.", "The mean ε₂ of the transitions between bands is already over 1 at 0.3 eV, the lowest energy that is looked at, so no onset is given. A clear window, in which it stays under 1 just above the plasmon, is looked for only where the plasmon lies under 5 eV.", "The absorption of a small sphere of it in water has no strong, clear peak between 0.5 and 5 eV, but rises to 37 μm² per μm³ by 5 eV. The sphere's plasmon needs ε₁ near −3.5 and a small ε₂."]}, "run_times": {"this_property": ["r²SCAN single point with independent-particle optics (29 atoms, 5×5×5 k-mesh, 257 bands, k·p interpolation between the k-points): 3.3 min on 4 vCPUs (Intel Xeon)."]}}